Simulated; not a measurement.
{"formula": "Sr2ScRhO6", "space_group": "Fm-3m", "property": "magnetic ground state among collinear orders", "method": {"name": "r²SCAN", "program": "dft", "known_error": "On oxides and halides that come out as metals without a U in our tests, it told rightly whether a magnet has a net moment or is an antiferromagnet in 25 of 44, and gave moments to 32 of 38 that have no magnetic order. Its competing phases and elements may have used any of our builds. Put on one zero, their energies agreed within 0.13 meV per atom in nine of ten, but about one magnetic run in fifty ended in another state."}, "notes": ["The moments are spins alone, and a site's is that within a sphere whose radius is about 0.4 of its atom's shortest bond. That holds only a third to three quarters of a 4d or 5d ion's spin.", "Without a U, r²SCAN can turn an insulating oxide or halide with moments into a metal.", "r²SCAN can give a metal moments that are too large, or that the real one lacks, and can choose the wrong order."], "caution": "Some of these results are doubtful; see the notes after them.", "structure": {"cell": {"a": 7.968}, "sites": [["Sr", "8c", 0.25, 0.25, 0.25], ["Sc", "4a", 0, 0, 0], ["Rh", "4b", 0.5, 0.5, 0.5], ["O", "24e", 0.2571, 0, 0]], "relaxed_in": "r²SCAN", "starting_structure": "a calculated one from the Alexandria database"}, "values": {"magnetic_order": "ferromagnetic", "kind_of_order_is_decided_in_this_method": true, "net_moment_μB_per_formula_unit": 2.0, "magnetisation_T": 0.18, "site_moments_μB": {"Rh": 0.91, "O": 0.13}, "spin_polarisation_at_fermi_level_percent": -100, "whole_band_gap_of_the_insulating_spin_eV": 2.78, "list_of_orders": [{"order": "parallel spins", "energy_meV_per_magnetic_atom": 0}, {"order": "spins opposed in 1/4 of the Rh–Rh pairs at 5.63 Å", "energy_meV_per_magnetic_atom": 15.8}, {"order": "spins opposed in half of the Rh–Rh pairs at 5.63 Å", "energy_meV_per_magnetic_atom": 36}, {"order": "spins opposed in 2/3 of the Rh–Rh pairs at 5.63 Å", "energy_meV_per_magnetic_atom": 87}]}, "ground_state": {"method": "r²SCAN", "program": "dft", "energy_above_hull_meV_per_atom": 0}, "notes_on_the_results": {"notes": ["By their coarse meshes of k-points, the list's energies can be several meV off.", "The polarisation is averaged over about 0.1 eV, and is negative since it favours the minority spin.", "This is the lowest state found from nine collinear starts. The list's distances and energies, per Rh, are from rougher runs with fewer k-points, on the structure relaxed from parallel spins. With the two compared states relaxed and with the full k-points, the best other state of short period (spins opposed in half of the pairs at 5.63 Å) lies 22 meV per Rh higher. An order that turns over less often, as with two layers up and two down, or unevenly, as with one spin in four, lies closer to parallel spins, at +13.7 meV per Rh with the full k-points, but isn't counted as the best other state. The list leaves out the state without moments, which lies at +203.", "The Rh ions lie on a symmetry axis and, by a rough count from the net moment, may have their d level partly filled. Uniform strains that split it led to no clearly lower state, but no run started from a Jahn–Teller distortion that alternates from ion to ion. So r²SCAN could have missed a gap that needs such a distortion, or an order of the orbitals or charges.", "It is a half-metal, with its gap in the majority spin.", "The ground state leaves out spin–orbit coupling, which is strong on Rh, and can change or remove the moments, and with them the order and any gap."]}}